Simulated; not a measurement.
{"formula": "Ni4Ga3Al", "space_group": "R3", "property": "orbital make-up of the electronic states", "method": {"name": "r²SCAN, with Löwdin's projections of the states", "program": "our DFT code", "known_error": "In our tests on 61 crystals, our DFT code and VASP agreed within 0.05 eV on a centre and 1 point on a share nine times in ten, but another choice of orbitals often changes a share by 10 to 60% of itself, and typically moves a centre by 0.1 eV, or by 0.3 for an early metal's d and 0.7 for a metal's p."}, "notes": ["Our DFT code projects the states on free atoms' orbitals, made orthogonal by Löwdin's method, and our own script averages over energy, so counts and shares are approximate.", "A shell's centre is the mean energy of the middle 80% of its filled states, over all its element's atoms, and its marks are the means around their 10% and 90% points. Its count includes its share of the bonds, so a formally empty shell has one too.", "Energies are from the Fermi level, and states are counted down to −12 eV, or −17 for Ga 4s, Ga 4p and Al 3p. A shell may have gaps between its marks, so its centre is a mean and needn't be a level. Weight in a distant band can pull a mark far out, and the centre too.", "Densities of states are of both spins, and are converged to about 5%, except beside narrow peaks and in dips. Those at the Fermi level are averaged over about 0.1 eV, so beside a steep edge they take in its tail.", "The rest of the states lies in shells that aren't named, such as most elements' outer s, or in no orbital, as between the atoms. Most metals' empty p shells aren't projected on, so their neighbours' counts and shares take in part of that weight."], "structure": {"cell": {"a": 6.491, "c": 7.992}, "sites": [["Ni", "3a", 0, 0, 0], ["Ni", "9b", 0.0245, 0.7624, 0.4748], ["Ga", "9b", 0.1018, 0.3932, 0.9089], ["Al", "3a", 0, 0, 0.7006]], "relaxed_in": "r²SCAN", "starting_structure": "a calculated one from the Open Quantum Materials Database"}, "values": {"filled_shells": {"Ni 3d": {"electrons_per_atom": 8.9, "centre_eV": -1.97, "lower_mark_eV": -3.5, "upper_mark_eV": -0.8}, "Ga 4s": {"electrons_per_atom": 1.1, "centre_eV": -7.08, "lower_mark_eV": -10.4, "upper_mark_eV": -2.5}, "Ga 4p": {"electrons_per_atom": 2.4, "centre_eV": -4.18, "lower_mark_eV": -8.6, "upper_mark_eV": -1.0}, "Al 3p": {"electrons_per_atom": 2.3, "centre_eV": -4.25, "lower_mark_eV": -9.0, "upper_mark_eV": -1.0}}, "states_at_the_fermi_level_per_eV_per_atom": 0.32, "mean_states_per_eV_per_atom_in_ranges_from_the_fermi_level": {"−1.5 to 0 eV": 1.11, "−0.3 to 0 eV": 0.57, "0 to 0.3 eV": 0.18, "0 to 1.5 eV": 0.23}, "shares_at_the_fermi_level_percent": {"Ni 3d": 57, "Ga 4p": 23, "Al 3p": 7, "Ga 4s": 5, "the rest": 8}, "states_at_the_fermi_level_per_eV_per_atom_of_its_element": {"Ni 3d": 0.37, "Ga 4s": 0.04, "Ga 4p": 0.2, "Al 3p": 0.18}}, "ground_state": {"method": "r²SCAN", "program": "our DFT code", "energy_above_hull_meV_per_atom": 13, "magnetic_order": "none"}, "notes_on_the_results": {"notes": ["Within 1.5 eV of the Fermi level the density of states, per eV and atom and averaged over about 0.1 eV, is highest (2.51) at −1.45 eV. It stays above half of that from −2.93 to −1.02 eV, which reaches beyond those 1.5 eV. Within 1.5 eV of the Fermi level it is lowest (0.13) at +0.30 eV."]}, "run_times": {"this_property": ["Our DFT code, r²SCAN single point with density of states (8 atoms, 8×8×8 k-mesh, 14×14×14 k-mesh for the density of states): 34 s on 16 vCPUs (AMD EPYC)."]}}